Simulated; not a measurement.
{"subject": "Diffusion of one F adatom on Ag(110)", "series": ["Adatoms on Ag(110), in which the adatom changes", "F adatoms on metals' fcc (110) faces, in which the substrate's metal changes"], "substrate": "The cell has Ag₈₄ and one adatom, in 11.53 × 12.23 Å at 90°, and is 24.1 Å high. It was cut from the fcc crystal (a = 4.077 Å in r²SCAN+rVV10), with close-packed rows along x, and its lowest 36 atoms are held. The clean slab was relaxed in each semilocal method, also from one random shake, which found nothing lower by over 0.02 eV. No other reconstruction was tried, whatever the real face does.", "method": {"r²SCAN+rVV10": "Plane-wave PAW in the DFT code, with a cutoff of 570 eV (the middle of a smooth one), 3 × 3 k-points centred on Γ, Gaussian smearing of 0.15 eV extrapolated to zero, and a dipole correction. Sites and saddles were run without spin, unless a test of each found a lower magnetic state. Each site and saddle is converged to 0.03 eV/Å on DFT's own forces, and each saddle's DFT curvature along its path is negative or nearly zero, unless a doubt says otherwise. Forces had an SCF tolerance of 1e-6 eV an atom, which is looser than the default. Each energy had the default, and the program's search for lower electronic states.", "PBEsol": "Converged in the same way at its own lattice constant (-0.6%), with a cutoff of 510 eV. r²SCAN+rVV10's points didn't give its barriers, so it had a search of its own, from those paths.", "RPBE": "Converged in the same way at its own lattice constant (+3.3%), with a cutoff of 510 eV. r²SCAN+rVV10's points didn't give its barriers, so it had a search of its own, from those paths.", "search": "The learned potential PET-MAD-S v1.6.0, corrected to this case's 17 r²SCAN+rVV10 points, proposed the structures. From 7 unlike places it found 3 sites and traced 6 paths between sites. Exchange with the surface's atoms isn't covered. Every energy here is DFT's, but which sites a saddle joins, and the stability of each point in other directions, rest on that corrected potential.", "left_out": "The energies have no zero-point or thermal part, and no spin–orbit coupling. The cell is neutral, and the surface has no defects but those named."}, "known_errors": ["Against 87 measured barriers on flat faces, mostly of metals, r²SCAN+rVV10's median error is 26% (0.08 eV), more often too high than too low, which misses our mark of 20%. Between cases that share an adatom or a substrate and differ by over 0.1 eV, it has the right order in 169 of 186 pairs, with a mean error of 47% of the mean difference. The measurements have errors too, and those of different laboratories sometimes differ severalfold. On the 67 that all three have, the median errors are 25% in r²SCAN+rVV10, 26% in PBEsol and 19% in RPBE.", "Against 26 measured adsorption energies of metal atoms, nearly all on metals, r²SCAN+rVV10's median error is 26% (0.53 eV; always guessing the measured median gives 15%), and it binds too strongly in 21. That misses our mark of 10%.", "A harder search from other starts, begun on another potential, was made for 24 random cases of this sort. It changed none of 31 barriers by over 0.03 eV, and 2 more had a value in only one of the searches. Rearranged structures are only met by chance, and it met one over 0.1 eV below the usual search's lowest in 1 of those cases. In one its lowest site was 1.6 eV (20%) higher.", "In 15 random cases on flat metals, two more layers with a finer k-mesh and more vacuum changed barriers by a mean of 0.01 eV (2% of their mean size) and at most 0.03 eV, and adsorption energies by a mean of 0.04 eV (1% or less of their mean size) and at most 0.14 eV. In 1 case the larger cell gave no barrier. In one more the two cells' lowest sites were unlike structures, 2.8 eV apart.", "In 11 random cases on flat metals, a wider cell changed barriers by a mean of 0.01 eV (3% of their mean size) and at most 0.07 eV, and adsorption energies by a mean of 0.04 eV (1% of their mean size) and at most 0.11 eV. In one more the two cells' lowest sites were unlike structures, 1.1 eV apart."], "meanings": "An adsorption energy is from the clean slab and the free atom, and is negative where the atom binds. A barrier for hopping is the highest saddle on the lowest route that was found from the adatom's lowest site to a copy of it, less that site's energy. A structure counts as rearranged, and not as a site, if an atom of the slab has left its place, or if the adatom lies over 2 Å below where it would touch the slab from above (by covalent radii).", "energies_eV": {"barrier for hopping, in the easiest direction": {"r²SCAN+rVV10": 0.035, "PBEsol": 0.095, "RPBE": 0.136}, "adsorption energy": {"r²SCAN+rVV10": -3.83, "PBEsol": -3.958, "RPBE": -3.491}}, "agreement_between_methods": ["The barrier for hopping spans 0.101 eV among these 3 methods, or 114% of their mean size.", "The adsorption energy spans 0.467 eV among these 3 methods, or 12% of their mean size.", "They agree on the sign of each energy that more than one of them gives."], "rates_per_second": {"about": "At 25, 100, 250 and 400 °C, for crossing one copy of that saddle from the site that its barrier counts from, by transition-state theory with no tunnelling or recrossing. Every method takes r²SCAN+rVV10's prefactors, which treat the adatom alone, on a held slab, as a quantum harmonic oscillator. The prefactors haven't been checked against measurements, and an error of 0.1 eV in a barrier changes a rate 49-fold at 25 °C and 5.6-fold at 400 °C.", "hopping, in the easiest direction": {"prefactor": "5.4e12, 5.3e12, 5.2e12, 5.2e12 (from vibrations of 2.7, 5.5 and 8.1 THz at the site, and 3.4 and 7.0 THz across the saddle)", "note": "The barrier is under 3 kT from 25 °C in r²SCAN+rVV10, and from 100 °C in PBEsol, and from 400 °C in RPBE. The motion is then no longer by separate hops, and the rate is only a scale.", "r²SCAN+rVV10": "1.4e12, 1.8e12, 2.4e12, 2.8e12", "PBEsol": "1.3e11, 2.7e11, 6.3e11, 1.0e12", "RPBE": "2.7e10, 7.7e10, 2.5e11, 5.0e11", "fastest_over_slowest": "51, 23, 9.4, 5.7"}}, "routes_in_r²SCAN+rVV10": {"barrier for hopping, in the easiest direction": "Routes of this height span the whole plane. On the corrected potential one of them has 3 moves, of 1.1, 1.2 and 1.1 Å, and advances by (-2.9, 0.0) Å."}, "sites_and_saddles_in_r²SCAN+rVV10": {"lowest site": {"place": "0.7 Å from a hollow of the trough", "nearest_neighbours_A": "2 Ag at 2.27, 1 Ag at 2.51", "height_over_the_clean_slab's_outermost_atom_A": 1.03, "most_displaced_atom_of_the_slab": "Ag, by 0.11 Å", "adatom's_Bader_charge_e": -0.74, "adatom's_Hirshfeld_moment_muB": 0.0, "change_in_the_work_function_eV": 0.18, "atoms_around_the_adatom_A": "F 0.00 0.00 0.00; Ag 1.52 1.38 -0.98; Ag -1.52 1.38 -0.98; Ag 0.00 -0.72 -2.41; Ag 1.45 -2.75 -1.02; Ag -1.45 -2.75 -1.02; Ag 2.89 -0.70 -2.38; Ag -2.89 -0.70 -2.38; Ag 0.00 3.36 -2.36"}, "saddle of the hop": {"energy_over_the_lowest_site_eV": 0.035, "place": "0.3 Å from a hollow of the trough", "nearest_neighbours_A": "1 Ag at 2.35, 1 Ag at 2.42, 1 Ag at 2.56, 1 Ag at 2.67", "height_over_the_clean_slab's_outermost_atom_A": 0.91, "most_displaced_atom_of_the_slab": "Ag, by 0.16 Å", "adatom's_Bader_charge_e": -0.75, "adatom's_Hirshfeld_moment_muB": 0.0, "change_in_the_work_function_eV": 0.14, "adatom's_rough_share_of_the_motion_along_the_path": 0.94, "atoms_around_the_adatom_A": "F 0.00 0.00 0.00; Ag 1.19 1.84 -0.87; Ag -0.32 -0.19 -2.39; Ag 1.13 -2.13 -0.87; Ag -1.75 1.81 -0.88; Ag -1.77 -2.18 -0.90; Ag 2.61 -0.17 -2.30; Ag -3.20 -0.18 -2.27"}, "other site 1": {"energy_over_the_lowest_site_eV": 0.022, "place": "0.6 Å from a long bridge, in the trough", "nearest_neighbours_A": "2 Ag at 2.30, 1 Ag at 2.53", "height_over_the_clean_slab's_outermost_atom_A": 0.96, "most_displaced_atom_of_the_slab": "Ag, by 0.09 Å", "adatom's_Bader_charge_e": -0.74, "adatom's_Hirshfeld_moment_muB": 0.0, "change_in_the_work_function_eV": 0.16, "atoms_around_the_adatom_A": "F 0.00 0.00 0.00; Ag -0.59 2.03 -0.91; Ag -0.59 -2.03 -0.91; Ag 0.90 0.00 -2.37; Ag -2.05 0.00 -2.35; Ag 2.33 -2.04 -0.96; Ag 2.33 2.04 -0.96; Ag -3.48 -2.03 -0.97; Ag -3.48 2.03 -0.97"}}, "in_the_other_searches": {"PBEsol": {"lowest site": {"place": "a short bridge, on a row", "nearest_neighbours_A": "2 Ag at 2.17", "size_of_the_adatom's_moment_muB": 0.0}, "saddle of the easiest hop": {"place": "0.4 Å from a hollow of the trough", "nearest_neighbours_A": "1 Ag at 2.30, 1 Ag at 2.44, 1 Ag at 2.60, 1 Ag at 2.68", "size_of_the_adatom's_moment_muB": 0.0}}, "RPBE": {"lowest site": {"place": "a short bridge, on a row", "nearest_neighbours_A": "2 Ag at 2.24", "size_of_the_adatom's_moment_muB": 0.0}, "saddle of the easiest hop": {"place": "0.5 Å from a hollow of the trough", "nearest_neighbours_A": "1 Ag at 2.35, 1 Ag at 2.55, 1 Ag at 2.69", "size_of_the_adatom's_moment_muB": 0.0}}}, "clean_surface": {"work_function_eV": {"r²SCAN+rVV10": 4.19, "PBEsol": 4.29, "RPBE": 3.98}, "top_layer's_d_band_centre_from_the_Fermi_level_eV": {"r²SCAN+rVV10": {"Ag": -4.32}}}, "free_atom": {"moment_muB": {"r²SCAN+rVV10": 1.0, "PBEsol": 1.0, "RPBE": 1.0}}, "run_times": ["r²SCAN+rVV10 relaxation of a bulk metal in the DFT code (1 atoms): 8 s on 8 vCPUs (AMD EPYC).", "r²SCAN+rVV10 relaxation of a clean slab (84 atoms): 518 s on 16 vCPUs (AMD EPYC).", "search for sites and paths on the learned potential PET-MAD-S v1.6.0 (85 atoms): 118 s on 8 vCPUs (AMD EPYC).", "r²SCAN+rVV10 single points that steer the search in the DFT code, 3 runs (85 atoms): 14 to 22 s each on one H100.", "search for sites and paths on the learned potential PET-MAD-S v1.6.0, corrected to the DFT points so far, 9 runs (85 atoms): 95 to 436 s each on 8 vCPUs (AMD EPYC, Intel Xeon).", "r²SCAN+rVV10 points that settle a minimum, and its search for lower states, in the DFT code, 3 runs (85 atoms): 48 to 73 s each on one H100.", "r²SCAN+rVV10 points that settle a saddle, and its search for lower states, in the DFT code, 3 runs (85 atoms): 51 to 56 s each on one H100.", "r²SCAN+rVV10 single point of a clean slab, with the search for lower states, in the DFT code (84 atoms): 41 s on one H100.", "r²SCAN+rVV10 states of a free atom in the DFT code (1 atoms): 36 s on 8 vCPUs (AMD EPYC).", "r²SCAN+rVV10 single points for the adatom's vibrations in the DFT code, 2 runs (85 atoms): 28 to 31 s each on one H100.", "PBEsol relaxation of a bulk metal in the DFT code (1 atoms): 8 s on 8 vCPUs (AMD EPYC).", "PBEsol relaxation of a clean slab, 2 runs (84 atoms): 24 to 316 s each on 16 vCPUs (AMD EPYC).", "PBEsol single point of a clean slab, with the search for lower states, in the DFT code (84 atoms): 29 s on one H100.", "PBEsol states of a free atom in the DFT code (1 atoms): 11 s on 8 vCPUs (AMD EPYC).", "PBEsol points that settle a minimum, and its search for lower states, in the DFT code, 3 runs (85 atoms): 36 to 48 s each on one H100.", "PBEsol points that settle a saddle, and its search for lower states, in the DFT code, 3 runs (85 atoms): 38 to 62 s each on one H100.", "PBEsol single points that steer the search in the DFT code (85 atoms): 11 s on one H100.", "RPBE relaxation of a bulk metal in the DFT code (1 atoms): 8 s on 8 vCPUs (AMD EPYC).", "RPBE relaxation of a clean slab, 2 runs (84 atoms): 24 to 328 s each on 16 vCPUs (AMD EPYC).", "RPBE single point of a clean slab, with the search for lower states, in the DFT code (84 atoms): 26 s on one H100.", "RPBE states of a free atom in the DFT code (1 atoms): 22 s on 8 vCPUs (AMD EPYC 9755).", "RPBE points that settle a minimum, and its search for lower states, in the DFT code, 3 runs (85 atoms): 33 to 42 s each on one H100.", "RPBE points that settle a saddle, and its search for lower states, in the DFT code, 3 runs (85 atoms): 36 to 50 s each on one H100.", "RPBE single points that steer the search in the DFT code, 2 runs (85 atoms): 16 to 28 s each on one H100."]}